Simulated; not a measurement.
{"formula": "FeSn2F11", "space_group": "Ibam", "property": "band gap and magnetic moments under pressure", "method": {"name": "r²SCAN+U (U = 2.5 eV on Fe), from cells of slightly less and more volume with the shape and atoms relaxed, at 0 K", "program": "dft", "known_error": "In our tests of r²SCAN on nine mostly stiff crystals without moments, the gap's dE/d ln V was on average 1.0 eV from the measured one and its dE/dP 7 meV per GPa, though a soft crystal's error per GPa can be many times that, and those tests say nothing of a magnet's slopes."}, "notes": ["The slopes leave out spin–orbit coupling, which can change them.", "The remaining notes are on the crystal's structure and ground state.", "In our tests on five chlorides and bromides, the gap in r²SCAN with a U was up to 1.5 eV too narrow. We have tested no fluoride, whose gap may be several eV too narrow.", "r²SCAN+U can choose the wrong magnetic order, or give one to a crystal that really has none."], "caution": "Some of these results are doubtful; see the notes after them.", "values": {"gap_slope_with_pressure_meV_per_GPa": 47.3, "gap_slope_with_log_volume_eV": -3.86, "least_direct_gap_slope_with_log_volume_eV": -3.95, "log_moment_slope_with_log_volume": 0.01, "hydrostatic_bulk_modulus_GPa": 81.7}, "structure": {"cell": {"a": 7.634, "b": 9.463, "c": 10.013}, "sites": [["Fe", "4a", 0, 0, 0.25], ["Sn", "8j", 0.1278, 0.3105, 0], ["F", "4d", 0.5, 0, 0], ["F", "8j", 0.136, 0.7133, 0], ["F", "16k", 0.0819, 0.143, 0.1303], ["F", "16k", 0.2366, 0.4026, 0.1539]], "relaxed_in": "r²SCAN+U (U = 2.5 eV on Fe)", "starting_structure": "a calculated one from the Alexandria database"}, "ground_state": {"method": "r²SCAN+U", "program": "dft", "energy_above_hull_meV_per_atom": 99, "band_gap_eV": 3.13, "band_gap_with_spin_orbit_eV": 3.12, "magnetic_order": "antiferromagnetic"}, "notes_on_the_results": {"notes": ["With 2% less and more volume (steps of 0.02 in ln V), and the shape and atoms relaxed, in the same magnetic order, the pressure changes by +1.77 and −1.50 GPa, which is a bulk modulus of 81.7 GPa. Each 1% of volume changes a by 0.35%, b by 0.18% and c by 0.47%.", "The r²SCAN+U gap changes by +76 meV when squeezed and by −78 meV when stretched, so dE/d ln V is −3.86 eV and dE/dP is 47.3 meV per GPa.", "The least direct gap changes by +77 meV when squeezed and by −81 meV when stretched, so its dE/d ln V is −3.95 eV and its dE/dP is 48.4 meV per GPa.", "The integral of the spin density's size, which is 0.36 μB per atom, changes by −0.02% when squeezed and by +0.02% when stretched, so d ln m/d ln V is 0.01.", "A small strain leads to a lower energy, so the structure may be unstable, and these results are for it with its symmetry kept."]}, "run_times": {"this_property": ["r²SCAN+U relaxation in a fixed cell, 6 runs (28 atoms, 108 k-points, spin-polarised): from 33 s (2 steps) to 2.9 min (6 steps) on 16 vCPUs, summing to 7.6 min.", "r²SCAN+U single point with band energies, 3 runs (28 atoms, 108 k-points, spin-polarised): from 52 s to 70 s (both of those: bands at 42 k-points) on 16 vCPUs (Intel Xeon), summing to 2.9 min.", "Together these used 2.8 vCPU-hours."]}}